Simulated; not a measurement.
{"material": "amorphous SiO₂/largely crystalline HfO₂ with an oxide layer of 75% Eu and 25% Rb", "family": "dipole layers between amorphous silica and largely crystalline hafnia", "design": {"dopant": "Rb", "codopant": "Eu", "share": 75}, "added_cations_1e14_per_cm2": {"Eu": 5.44, "Rb": 1.81}, "method": "Learned potentials made this structure. NEP89 quenched the two films, and PET-MAD relaxed them, and then, with every mass set to 25 u, melted the middle of the stack at 5000 K, held it at 3200 K for 4.5 ps, cooled it to 1400 K in 9 ps and then to 100 K, and relaxed it. r²SCAN in VASP at 420 eV (PAW, Γ point, dipole correction) then relaxed it for up to 12 steps, towards 0.12 eV/Å. Atoms tagged 0 stayed where the potentials put them, and those tagged 2 moved as one body. A threshold shift is the vacuum step of a blank, which is the same stack with a layer of HfO₂, less this stack's. The learned potential is poor for open 4f shells, so it melted Y in place of Eu, and only the DFT relaxation tells the two apart. There Eu is trivalent, with its 4f electrons held in the core, so their levels are left out of the gap. Our DFT code has no PAW file of Eu, Gd or Yb with 4f in the core, so VASP calculated these cells. The undoped ones are our DFT code's.", "check_against_measurements": "This method missed its check: for six elements, differences between mean shifts were 0.32 V off, where 0.25 was allowed and predicting no change gives 0.44. That supports a large change's direction, and not its size. The other quantities are unchecked. No measured shift was compared for Eu. No measured shift was compared for Rb.", "limits": "There is no silicon channel, gate metal or fixed charge, and the layer was put at the interface by hand. The potentials have no explicit long-range electrostatics. PET-MAD's energies favour large dipoles more than r²SCAN's do, so it probably exaggerates differences between layers. The slab's free faces can set its gap. The melt's height is fixed by an assumed volume for each oxide, which the added thickness mostly repeats.", "note": "This is one small glass. Its step scatters from glass to glass by 0.6 to 1.2 V, depending on the layer, so only the mean of many is a prediction. A state's shares are of its weight inside VASP's PAW spheres, and another division would give other shares.", "zero_of_the_shifts": "The blank only adds HfO₂ to HfO₂, which should shift nothing, yet its vacuum step lies 0.26 ± 0.05 V from that of the stack with no layer, for an unknown cause. So the zero of these shifts is unsure by about that much, and those from the blank were mostly more negative than the measured ones.", "threshold_shift_of_all_cells_V": {"mean": -0.809, "standard_error": 0.083, "cells": 127, "mean_from_the_stack_with_no_layer": -0.547}, "r2SCAN": {"vacuum_step_hafnia_less_silica_eV": -1.021, "slab_gap_eV": 4.337, "highest_filled_state_shares": {"O": 0.88, "Si": 0.0, "Hf": 0.06, "Eu": 0.06, "Rb": 0.0}, "lowest_empty_state_shares": {"O": 0.26, "Si": 0.04, "Hf": 0.22, "Eu": 0.44, "Rb": 0.04}, "threshold_shift_V": -0.402, "largest_force_left_eV_per_angstrom": 0.254, "dopants": {"Eu": {"effective_coordination_number": 5.06, "oxygen_bond_angstrom": 2.284, "share_of_its_oxygens_on_Si": 0.6, "share_of_its_oxygens_on_Hf": 0.4}, "Rb": {"effective_coordination_number": 5.82, "oxygen_bond_angstrom": 3.009, "share_of_its_oxygens_on_Si": 0.73, "share_of_its_oxygens_on_Hf": 0.27}}, "Si_O_Si_bridges": 42, "oxygens_on_one_Si": 12, "O_O_bonds": 0}, "structure_from_the_learned_potentials": {"cell_angstrom": [10.5, 10.5, 29.0], "elements": "O O Si O O O O O O Si Si O Si Si Si O O O Si O O O Si O O O Si Si O O Si O O O Si O Si O O Si O O O O O Si O Si O Si Si O O Si Si Si O O O O O Si O O O O Si Si O O O O Hf Hf O Hf O O Hf O Hf O O Hf Hf O Hf O Hf O O O O O O Hf O O O O O Hf O Hf O O Hf Hf O O Hf O O O O O O O O O Hf O O O O Hf O O Hf Hf Hf O O Hf O Hf Hf O O O O O Hf O Eu Eu O O Rb Eu O O Eu Eu O O O O Eu O Rb O", "tags": "100001000111110101000100000111101001000111011101100111001001000100101010111212121111222121222211111122111121212122212122121122121111222222221122111111111111111111", "positions_angstrom": [[5.382, 4.571, 10.032], [2.27, 1.735, 8.223], [4.449, 5.534, 6.025], [8.019, 7.15, 5.032], [8.524, 3.012, 6.257], [9.907, 5.606, 10.184], [5.318, 6.712, 5.284], [0.569, 9.319, 8.472], [6.514, 10.289, 7.523], [2.744, 0.732, 9.422], [0.523, 8.524, 13.622], [6.002, 8.599, 9.696], [9.208, 2.433, 12.518], [1.203, 0.548, 12.011], [6.81, 8.898, 8.34], [7.185, 0.012, 14.572], [5.598, 1.404, 5.66], [8.341, 9.064, 8.948], [6.651, 0.181, 5.924], [6.735, 7.722, 7.23], [9.37, 0.597, 7.676], [2.656, 0.913, 12.707], [8.494, 4.187, 7.37], [1.124, 5.967, 8.148], [9.398, 8.479, 6.723], [2.342, 7.92, 7.001], [1.857, 1.486, 6.635], [10.05, 3.958, 9.897], [3.976, 1.09, 10.428], [3.73, 5.129, 12.097], [6.855, 0.271, 13.009], [7.057, 4.287, 8.07], [7.819, 5.789, 14.479], [2.818, 5.676, 5.931], [5.484, 4.293, 8.414], [9.227, 3.589, 13.638], [4.62, 2.615, 6.157], [8.17, 0.663, 5.488], [8.886, 5.684, 6.953], [6.54, 8.084, 11.166], [0.625, 9.599, 12.413], [5.342, 6.945, 11.525], [1.88, 10.378, 6.403], [6.564, 3.797, 15.398], [9.201, 3.237, 11.062], [1.058, 5.765, 9.752], [4.791, 5.529, 7.62], [5.206, 5.242, 11.528], [3.927, 9.303, 11.876], [1.972, 9.331, 7.636], [1.638, 6.504, 6.681], [7.994, 1.352, 12.493], [0.153, 1.656, 12.551], [6.396, 5.023, 14.278], [9.27, 1.555, 6.353], [6.573, 7.714, 5.61], [1.843, 6.819, 10.595], [0.367, 1.914, 6.076], [4.869, 4.063, 5.425], [6.778, 9.385, 12.145], [4.868, 2.918, 7.759], [9.285, 6.987, 6.071], [3.149, 9.836, 8.628], [6.393, 4.725, 12.585], [9.59, 3.572, 8.398], [6.321, 9.27, 5.138], [4.049, 0.381, 11.924], [9.541, 9.507, 7.979], [1.44, 0.617, 10.417], [3.066, 2.214, 5.838], [1.188, 4.089, 10.011], [0.346, 6.641, 5.68], [4.879, 4.279, 19.886], [8.296, 4.275, 19.859], [10.04, 0.449, 20.152], [3.086, 0.706, 22.43], [6.618, 0.44, 20.274], [8.335, 9.798, 21.952], [4.757, 9.586, 19.778], [6.584, 7.393, 23.965], [10.12, 1.779, 18.431], [10.121, 8.412, 19.879], [9.882, 5.694, 20.28], [6.586, 1.719, 18.724], [10.085, 5.954, 22.442], [3.081, 4.579, 23.915], [8.339, 3.289, 23.538], [4.879, 8.118, 18.235], [4.837, 8.54, 23.536], [8.268, 8.104, 18.159], [1.337, 7.07, 22.149], [4.834, 1.824, 22.145], [4.836, 7.072, 22.147], [3.083, 9.83, 23.898], [6.597, 8.45, 20.102], [8.376, 9.526, 19.767], [3.134, 3.164, 19.862], [4.969, 5.592, 18.3], [8.235, 0.321, 18.124], [10.392, 9.117, 15.01], [10.084, 7.392, 23.964], [3.086, 5.953, 22.442], [3.08, 0.423, 20.235], [1.328, 4.207, 19.872], [5.088, 3.01, 18.216], [10.024, 3.158, 20.011], [6.585, 5.956, 22.439], [3.052, 1.822, 18.27], [10.089, 2.139, 23.958], [8.219, 2.94, 18.193], [8.336, 8.543, 23.536], [1.245, 2.965, 18.232], [8.34, 4.548, 21.959], [1.34, 1.823, 22.14], [1.331, 9.795, 21.951], [6.604, 3.112, 20.224], [6.588, 9.835, 23.908], [3.008, 8.429, 19.905], [4.841, 9.796, 21.952], [10.09, 4.582, 23.916], [1.337, 9.591, 19.696], [3.086, 2.136, 23.965], [6.574, 5.708, 20.323], [1.307, 5.745, 18.684], [4.831, 4.546, 21.959], [4.835, 3.289, 23.54], [10.106, 5.911, 16.575], [6.586, 4.582, 23.91], [3.118, 6.842, 18.562], [6.575, 7.005, 18.717], [9.967, 6.775, 18.532], [3.247, 5.679, 20.294], [8.334, 7.072, 22.147], [10.087, 0.704, 22.432], [6.585, 2.142, 23.961], [1.336, 8.539, 23.536], [6.585, 0.707, 22.433], [3.088, 7.39, 23.968], [10.085, 9.833, 23.907], [8.337, 1.823, 22.145], [5.335, 0.915, 12.791], [4.865, 0.472, 18.265], [1.338, 3.288, 23.538], [1.336, 4.544, 21.956], [8.876, 10.448, 15.926], [8.734, 4.15, 16.017], [1.356, 0.448, 18.187], [9.694, 1.875, 16.356], [2.179, 3.482, 13.726], [4.477, 4.378, 16.431], [10.343, 7.114, 13.255], [3.286, 2.505, 16.432], [3.165, 7.31, 12.178], [8.84, 5.813, 12.476], [4.993, 5.667, 14.685], [2.069, 8.057, 14.02], [7.835, 7.188, 11.277], [8.14, 5.565, 18.271], [1.246, 7.128, 15.939], [2.982, 6.119, 16.631], [4.291, 10.102, 15.503], [1.305, 8.1, 17.902]]}, "structure_after_r2SCAN": {"cell_angstrom": [10.5, 10.5, 29.0], "elements": "O O Si O O O O O O Si Si O Si Si Si O O O Si O O O Si O O O Si Si O O Si O O O Si O Si O O Si O O O O O Si O Si O Si Si O O Si Si Si O O O O O Si O O O O Si Si O O O O Hf Hf O Hf O O Hf O Hf O O Hf Hf O Hf O Hf O O O O O O Hf O O O O O Hf O Hf O O Hf Hf O O Hf O O O O O O O O O Hf O O O O Hf O O Hf Hf Hf O O Hf O Hf Hf O O O O O Hf O Eu Eu O O Rb Eu O O Eu Eu O O O O Eu O Rb O", "tags": "100001000111110101000100000111101001000111011101100111001001000100101010111212121111222121222211111122111121212122212122121122121111222222221122111111111111111111", "positions_angstrom": [[5.35, 4.497, 10.001], [2.27, 1.735, 8.223], [4.449, 5.534, 6.025], [8.019, 7.15, 5.032], [8.524, 3.012, 6.257], [9.895, 5.584, 10.152], [5.318, 6.712, 5.284], [0.569, 9.319, 8.472], [6.514, 10.289, 7.523], [2.705, 0.727, 9.408], [0.388, 8.529, 13.428], [5.936, 8.595, 9.642], [9.07, 2.358, 12.456], [1.054, 0.474, 11.9], [6.81, 8.898, 8.34], [6.921, -0.06, 14.501], [5.598, 1.404, 5.66], [8.336, 9.067, 8.95], [6.651, 0.181, 5.924], [6.735, 7.722, 7.23], [9.37, 0.597, 7.676], [2.488, 0.762, 12.663], [8.494, 4.187, 7.37], [1.124, 5.967, 8.148], [9.398, 8.479, 6.723], [2.342, 7.92, 7.001], [1.857, 1.486, 6.635], [10.038, 3.935, 9.892], [3.893, 1.088, 10.445], [3.643, 4.997, 12.008], [6.687, 0.23, 12.935], [7.057, 4.287, 8.07], [7.649, 5.882, 14.329], [2.818, 5.676, 5.931], [5.484, 4.293, 8.414], [9.07, 3.519, 13.57], [4.62, 2.615, 6.157], [8.17, 0.663, 5.488], [8.886, 5.684, 6.953], [6.431, 8.047, 11.104], [0.424, 9.507, 12.144], [5.253, 6.881, 11.426], [1.88, 10.378, 6.403], [6.239, 3.936, 15.196], [9.144, 3.204, 11.02], [1.053, 5.75, 9.75], [4.791, 5.529, 7.62], [5.111, 5.186, 11.45], [3.884, 9.231, 11.815], [1.972, 9.331, 7.636], [1.638, 6.504, 6.681], [7.841, 1.3, 12.426], [0.0, 1.56, 12.486], [6.198, 5.191, 14.115], [9.27, 1.555, 6.353], [6.573, 7.714, 5.61], [1.824, 6.788, 10.621], [0.367, 1.914, 6.076], [4.869, 4.063, 5.425], [6.664, 9.347, 12.076], [4.868, 2.918, 7.759], [9.285, 6.987, 6.071], [3.149, 9.836, 8.628], [6.3, 4.712, 12.493], [9.59, 3.572, 8.398], [6.321, 9.27, 5.138], [3.92, 0.31, 11.896], [9.541, 9.507, 7.979], [1.348, 0.652, 10.33], [3.066, 2.214, 5.838], [1.173, 4.069, 10.032], [0.346, 6.641, 5.68], [4.491, 4.302, 19.604], [7.896, 4.3, 19.586], [9.657, 0.451, 19.901], [2.68, 0.703, 22.13], [6.17, 0.445, 20.01], [7.93, 9.794, 21.651], [4.359, 9.626, 19.5], [6.179, 7.39, 23.665], [9.74, 1.782, 18.215], [9.711, 8.428, 19.621], [9.506, 5.694, 19.998], [6.182, 1.747, 18.482], [9.68, 5.95, 22.141], [2.676, 4.576, 23.615], [7.933, 3.286, 23.238], [4.494, 8.167, 17.972], [4.431, 8.537, 23.235], [7.894, 8.182, 17.84], [0.931, 7.066, 21.849], [4.429, 1.821, 21.844], [4.43, 7.069, 21.847], [2.678, 9.827, 23.598], [6.219, 8.46, 19.822], [7.976, 9.541, 19.53], [2.734, 3.21, 19.542], [4.588, 5.646, 18.048], [7.818, 0.379, 17.986], [10.102, 9.1, 14.726], [9.678, 7.389, 23.664], [2.68, 5.95, 22.141], [2.684, 0.428, 19.954], [0.927, 4.243, 19.576], [4.712, 3.05, 17.948], [9.624, 3.191, 19.736], [6.179, 5.953, 22.138], [2.644, 1.854, 17.987], [9.684, 2.136, 23.658], [7.818, 2.972, 17.943], [7.93, 8.54, 23.236], [0.832, 3.002, 17.954], [7.935, 4.545, 21.658], [0.934, 1.82, 21.839], [0.926, 9.792, 21.651], [6.208, 3.131, 19.958], [6.182, 9.832, 23.607], [2.614, 8.447, 19.621], [4.435, 9.793, 21.652], [9.685, 4.578, 23.616], [0.941, 9.59, 19.432], [2.68, 2.133, 23.665], [6.172, 5.723, 20.037], [0.939, 5.805, 18.414], [4.426, 4.542, 21.659], [4.429, 3.286, 23.24], [9.724, 5.865, 16.404], [6.18, 4.579, 23.609], [2.756, 6.868, 18.32], [6.191, 7.044, 18.447], [9.576, 6.805, 18.291], [2.862, 5.693, 20.009], [7.929, 7.069, 21.847], [9.682, 0.701, 22.132], [6.18, 2.139, 23.661], [0.93, 8.536, 23.236], [6.18, 0.704, 22.133], [2.682, 7.386, 23.667], [9.679, 9.83, 23.606], [7.931, 1.82, 21.845], [5.185, 0.892, 12.745], [4.463, 0.514, 18.003], [0.933, 3.285, 23.237], [0.93, 4.541, 21.656], [8.564, 10.225, 15.871], [8.46, 4.063, 15.858], [0.961, 0.481, 17.952], [9.328, 1.757, 16.195], [1.938, 3.369, 13.529], [4.138, 4.421, 16.14], [10.374, 7.009, 13.184], [2.896, 2.525, 16.165], [3.123, 7.223, 12.309], [8.758, 5.743, 12.368], [4.816, 5.948, 14.409], [1.925, 8.243, 13.952], [7.745, 7.17, 11.186], [7.748, 5.63, 18.037], [0.86, 7.084, 15.697], [2.67, 6.152, 16.381], [3.992, 9.938, 15.326], [0.875, 8.154, 17.655]]}, "run_times": ["melt and quench of 2 cells with the learned potential PET-MAD, 64 runs (162 atoms): 2,958 to 5,435 s each on 4 vCPUs (AMD EPYC, Intel Xeon).", "r²SCAN relaxation in VASP, 127 runs (162 atoms): 1,085 to 6,194 s each on 16 vCPUs (AMD EPYC, Intel Xeon).", "HSE06 single point in VASP, 4 runs (162 atoms): 1,265 to 1,934 s each on 16 vCPUs (AMD EPYC, Intel Xeon)."]}